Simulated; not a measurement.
{"material": "amorphous SiO₂/largely crystalline HfO₂ with an oxide layer of 50% Dy and 50% Gd", "family": "dipole layers between amorphous silica and largely crystalline hafnia", "design": {"dopant": "Dy", "codopant": "Gd", "share": 50}, "added_cations_1e14_per_cm2": {"Dy": 3.63, "Gd": 3.63}, "method": "Learned potentials made this structure. NEP89 quenched the two films, and PET-MAD relaxed them, and then, with every mass set to 25 u, melted the middle of the stack at 5000 K, held it at 3200 K for 4.5 ps, cooled it to 1400 K in 9 ps and then to 100 K, and relaxed it. r²SCAN in VASP at 420 eV (PAW, Γ point, dipole correction) then relaxed it for up to 12 steps, towards 0.12 eV/Å. Atoms tagged 0 stayed where the potentials put them, and those tagged 2 moved as one body. A threshold shift is the vacuum step of a blank, which is the same stack with a layer of HfO₂, less this stack's. The learned potential is poor for open 4f shells, so it melted Y in place of Dy, and only the DFT relaxation tells the two apart. There Dy is trivalent, with its 4f electrons held in the core, so their levels are left out of the gap. The learned potential is poor for open 4f shells, so it melted Y in place of Gd, and only the DFT relaxation tells the two apart. There Gd is trivalent, with its 4f electrons held in the core, so their levels are left out of the gap. Our DFT code has no PAW file of Eu, Gd or Yb with 4f in the core, so VASP calculated these cells. The undoped ones are our DFT code's.", "check_against_measurements": "This method missed its check: for six elements, differences between mean shifts were 0.32 V off, where 0.25 was allowed and predicting no change gives 0.44. That supports a large change's direction, and not its size. The other quantities are unchecked. Measured with Dy alone, in other stacks: about −0.25 V from a 1 nm cap, of which an unknown share reached the interface (Van Elshocht et al., Journal of Vacuum Science and Technology B 27, 209, 2009). Measured with Gd alone, in other stacks: about −0.35 V from a cap of unknown dose, though +0.11 V without the gate's silicon overlayer (Caraveo-Frescas et al., Applied Physics Letters, 2012).", "limits": "There is no silicon channel, gate metal or fixed charge, and the layer was put at the interface by hand. The potentials have no explicit long-range electrostatics. PET-MAD's energies favour large dipoles more than r²SCAN's do, so it probably exaggerates differences between layers. The slab's free faces can set its gap. The melt's height is fixed by an assumed volume for each oxide, which the added thickness mostly repeats.", "note": "This is one small glass. Its step scatters from glass to glass by 0.6 to 1.2 V, depending on the layer, so only the mean of many is a prediction. A state's shares are of its weight inside VASP's PAW spheres, and another division would give other shares.", "caution": "Some of these results are doubtful; see the notes after them.", "zero_of_the_shifts": "The blank only adds HfO₂ to HfO₂, which should shift nothing, yet its vacuum step lies 0.26 ± 0.05 V from that of the stack with no layer, for an unknown cause. So the zero of these shifts is unsure by about that much, and those from the blank were mostly more negative than the measured ones.", "threshold_shift_of_all_cells_V": {"mean": -0.397, "standard_error": 0.07, "cells": 128, "mean_from_the_stack_with_no_layer": -0.133}, "r2SCAN": {"vacuum_step_hafnia_less_silica_eV": -1.109, "slab_gap_eV": 4.346, "highest_filled_state_shares": {"O": 0.91, "Si": 0.0, "Hf": 0.06, "Gd": 0.02, "Dy": 0.01}, "lowest_empty_state_shares": {"O": 0.17, "Si": 0.0, "Hf": 0.74, "Gd": 0.07, "Dy": 0.02}, "threshold_shift_V": -0.835, "largest_force_left_eV_per_angstrom": 0.065, "dopants": {"Dy": {"effective_coordination_number": 6.06, "oxygen_bond_angstrom": 2.289, "share_of_its_oxygens_on_Si": 0.48, "share_of_its_oxygens_on_Hf": 0.67}, "Gd": {"effective_coordination_number": 5.31, "oxygen_bond_angstrom": 2.32, "share_of_its_oxygens_on_Si": 0.1, "share_of_its_oxygens_on_Hf": 0.9}}, "Si_O_Si_bridges": 43, "oxygens_on_one_Si": 10, "O_O_bonds": 0}, "structure_from_the_learned_potentials": {"cell_angstrom": [10.5, 10.5, 29.0], "elements": "O O O O O Si Si O Si Si Si Si O O O O O O Si O O O Si O Si Si O Si Si O O O O O O Si O O O O Si O O O O Si Si Si O O O Si Si Si O O O O O O O Si O O O Si O O Si Si O O Hf Hf O Hf Hf O Hf O O O O O Hf O O O O Hf O O Hf Hf Hf Hf Hf O Hf O O Hf Hf O O O O O O O O Hf O O Hf O Hf O O O O O Hf O O Hf O O O O O Hf O O O O Hf O Hf O O O Hf O O O Gd Dy O O O O O O Gd Gd Dy Dy O Dy O O O Gd", "tags": "11100010101011010011110001001100010111001110101101010011110111000111000021212112221112111112212111112221211122222222222121111112212221112112122211111111111111111111", "positions_angstrom": [[7.542, 0.327, 10.124], [1.231, 7.962, 9.469], [9.168, 8.46, 12.834], [3.056, 2.138, 5.172], [9.836, 2.84, 7.465], [6.588, 8.017, 8.422], [9.147, 7.062, 12.071], [6.633, 6.939, 7.218], [2.787, 8.242, 9.186], [5.746, 5.693, 6.73], [7.026, 3.294, 10.853], [9.728, 3.36, 5.911], [9.876, 9.781, 10.16], [3.388, 9.066, 17.71], [7.892, 8.933, 8.267], [3.288, 9.261, 12.876], [4.562, 0.267, 6.34], [6.863, 2.815, 7.405], [6.281, 6.295, 11.196], [2.724, 1.235, 13.657], [7.282, 10.362, 12.842], [6.403, 7.33, 9.901], [1.737, 2.535, 6.006], [1.404, 1.349, 7.082], [3.181, 6.99, 6.585], [0.511, 6.539, 9.757], [0.522, 5.616, 8.414], [4.098, 9.515, 7.206], [0.338, 0.462, 10.705], [5.138, 0.106, 11.189], [2.936, 9.624, 8.358], [5.341, 8.984, 8.096], [10.031, 4.957, 6.036], [1.685, 0.007, 11.454], [1.696, 6.51, 6.184], [2.076, 10.371, 13.041], [3.674, 8.384, 10.522], [1.522, 1.057, 16.02], [3.284, 7.019, 8.22], [5.412, 4.876, 8.091], [6.683, 0.576, 11.532], [0.626, 1.564, 9.562], [6.774, 4.85, 10.701], [1.871, 3.975, 6.775], [6.623, 2.154, 11.94], [6.883, 3.196, 5.81], [1.031, 5.276, 12.341], [2.722, 1.79, 15.203], [3.531, 8.483, 6.084], [2.2, 5.691, 13.395], [0.426, 2.668, 5.05], [4.438, 9.25, 11.647], [5.512, 3.273, 8.205], [0.095, 1.511, 8.038], [9.577, 6.88, 10.476], [7.538, 6.668, 12.25], [1.439, 5.816, 10.874], [9.73, 4.528, 16.281], [6.562, 4.777, 5.681], [10.009, 1.229, 11.875], [8.68, 3.328, 11.182], [8.631, 10.098, 9.127], [9.449, 0.382, 7.94], [4.343, 6.039, 6.005], [8.344, 2.953, 5.203], [9.799, 2.835, 12.277], [5.963, 2.773, 9.675], [4.853, 6.019, 11.892], [0.892, 5.282, 6.876], [4.426, 1.811, 5.963], [4.299, 2.592, 7.386], [5.72, 2.302, 5.115], [7.337, 1.778, 23.52], [10.207, 2.189, 20.066], [2.084, 0.634, 23.939], [9.877, 4.905, 18.395], [3.836, 1.785, 23.519], [7.683, 6.901, 15.957], [0.366, 8.412, 19.732], [2.081, 5.888, 23.947], [0.334, 3.038, 21.94], [9.084, 8.328, 23.888], [6.209, 3.015, 17.334], [5.363, 6.896, 14.629], [3.685, 8.626, 19.653], [5.589, 0.634, 23.942], [5.53, 9.459, 20.284], [3.727, 5.635, 16.796], [5.248, 1.794, 19.88], [7.332, 10.075, 19.58], [8.135, 1.509, 15.677], [0.332, 5.563, 22.132], [3.832, 7.038, 23.517], [3.937, 7.046, 13.396], [9.085, 9.696, 22.41], [6.315, 0.904, 16.182], [6.705, 2.933, 19.346], [7.514, 8.351, 18.502], [9.017, 8.068, 16.963], [9.356, 4.113, 20.254], [9.082, 5.886, 23.95], [0.334, 1.781, 23.52], [5.586, 9.699, 22.414], [2.034, 9.577, 20.32], [5.584, 5.89, 23.946], [2.338, 4.316, 20.341], [5.84, 4.54, 20.265], [1.613, 1.626, 19.851], [7.337, 0.313, 22.122], [5.584, 3.076, 23.894], [9.085, 3.073, 23.902], [2.083, 9.702, 22.41], [2.081, 8.329, 23.883], [0.333, 8.289, 21.93], [7.335, 7.035, 23.519], [0.333, 0.316, 22.124], [9.084, 4.445, 22.427], [7.344, 3.036, 21.941], [5.58, 8.33, 23.889], [2.496, 3.406, 15.398], [3.835, 8.29, 21.931], [1.317, 5.264, 17.856], [4.425, 3.718, 16.373], [2.151, 7.19, 19.581], [5.711, 4.208, 15.045], [3.036, 5.506, 18.836], [8.72, 9.363, 15.522], [7.339, 8.285, 21.932], [3.833, 5.562, 22.134], [4.777, 6.926, 18.963], [3.838, 0.316, 22.126], [5.584, 4.45, 22.424], [2.086, 3.076, 23.894], [6.638, 0.398, 17.968], [0.084, 9.274, 17.947], [3.692, 3.54, 18.33], [0.332, 7.037, 23.516], [0.245, 7.383, 16.136], [3.338, 2.509, 19.98], [9.083, 0.629, 23.94], [9.216, 9.586, 20.33], [7.336, 5.562, 22.133], [2.081, 4.449, 22.423], [3.836, 3.038, 21.937], [4.252, 1.633, 15.827], [5.444, 8.342, 12.482], [6.912, 6.482, 19.709], [10.12, 2.395, 16.082], [0.917, 9.871, 14.009], [0.674, 3.696, 12.154], [7.751, 5.035, 18.255], [5.85, 9.56, 15.56], [10.25, 2.826, 18.211], [10.124, 5.974, 12.839], [1.572, 9.208, 16.265], [4.785, 7.764, 16.576], [7.071, 8.28, 14.12], [1.595, 5.77, 15.705], [9.561, 2.572, 13.844], [9.239, 0.09, 13.824], [2.904, 7.679, 15.219], [8.261, 1.544, 19.739], [9.714, 6.86, 19.008], [7.504, 4.741, 16.029]]}, "structure_after_r2SCAN": {"cell_angstrom": [10.5, 10.5, 29.0], "elements": "O O O O O Si Si O Si Si Si Si O O O O O O Si O O O Si O Si Si O Si Si O O O O O O Si O O O O Si O O O O Si Si Si O O O Si Si Si O O O O O O O Si O O O Si O O Si Si O O Hf Hf O Hf Hf O Hf O O O O O Hf O O O O Hf O O Hf Hf Hf Hf Hf O Hf O O Hf Hf O O O O O O O O Hf O O Hf O Hf O O O O O Hf O O Hf O O O O O Hf O O O O Hf O Hf O O O Hf O O O Gd Dy O O O O O O Gd Gd Dy Dy O Dy O O O Gd", "tags": "11100010101011010011110001001100010111001110101101010011110111000111000021212112221112111112212111112221211122222222222121111112212221112112122211111111111111111111", "positions_angstrom": [[7.511, 0.327, 10.105], [1.214, 7.96, 9.46], [9.104, 8.349, 12.769], [3.056, 2.138, 5.172], [9.836, 2.84, 7.465], [6.588, 8.017, 8.422], [9.112, 6.952, 12.016], [6.633, 6.939, 7.218], [2.77, 8.236, 9.179], [5.746, 5.693, 6.73], [6.996, 3.204, 10.808], [9.728, 3.36, 5.911], [9.833, 9.744, 10.144], [3.324, 8.773, 17.625], [7.892, 8.933, 8.267], [3.272, 9.106, 12.853], [4.562, 0.267, 6.34], [6.863, 2.815, 7.405], [6.26, 6.201, 11.126], [2.616, 1.072, 13.526], [7.246, 10.264, 12.798], [6.411, 7.289, 9.878], [1.737, 2.535, 6.006], [1.404, 1.349, 7.082], [3.181, 6.99, 6.585], [0.501, 6.534, 9.743], [0.522, 5.616, 8.414], [4.098, 9.515, 7.206], [0.337, 0.389, 10.679], [5.111, 0.007, 11.194], [2.936, 9.624, 8.358], [5.341, 8.984, 8.096], [10.031, 4.957, 6.036], [1.672, -0.182, 11.357], [1.696, 6.51, 6.184], [2.022, 10.172, 12.949], [3.673, 8.309, 10.497], [1.444, 0.826, 15.89], [3.284, 7.019, 8.22], [5.412, 4.876, 8.091], [6.643, 0.518, 11.518], [0.617, 1.526, 9.567], [6.805, 4.768, 10.628], [1.871, 3.975, 6.775], [6.564, 2.098, 11.926], [6.883, 3.196, 5.81], [1.006, 5.158, 12.263], [2.642, 1.57, 15.084], [3.531, 8.483, 6.084], [2.189, 5.496, 13.317], [0.426, 2.668, 5.05], [4.438, 9.133, 11.643], [5.512, 3.273, 8.205], [0.095, 1.511, 8.038], [9.55, 6.826, 10.428], [7.513, 6.53, 12.202], [1.432, 5.789, 10.84], [9.709, 4.302, 16.154], [6.562, 4.777, 5.681], [10.069, 1.135, 11.903], [8.652, 3.15, 11.055], [8.61, 10.103, 9.115], [9.449, 0.382, 7.94], [4.343, 6.039, 6.005], [8.344, 2.953, 5.203], [9.744, 2.74, 12.21], [5.904, 2.708, 9.659], [4.817, 5.901, 11.775], [0.892, 5.282, 6.876], [4.426, 1.811, 5.963], [4.299, 2.592, 7.386], [5.72, 2.302, 5.115], [7.202, 1.386, 23.339], [10.103, 1.858, 19.878], [1.949, 0.243, 23.758], [9.773, 4.596, 18.241], [3.701, 1.393, 23.338], [7.612, 6.651, 15.837], [0.257, 8.058, 19.594], [1.946, 5.496, 23.766], [0.199, 2.646, 21.76], [8.949, 7.936, 23.707], [6.11, 2.691, 17.168], [5.336, 6.654, 14.517], [3.573, 8.252, 19.538], [5.454, 0.242, 23.761], [5.407, 9.113, 20.119], [3.64, 5.346, 16.69], [5.162, 1.463, 19.697], [7.208, 9.757, 19.431], [8.112, 1.245, 15.539], [0.196, 5.172, 21.951], [3.697, 6.646, 23.336], [3.897, 6.864, 13.326], [8.95, 9.304, 22.229], [6.272, 0.693, 16.054], [6.625, 2.597, 19.185], [7.358, 8.059, 18.314], [8.946, 7.799, 16.845], [9.231, 3.779, 20.092], [8.947, 5.494, 23.769], [0.198, 1.389, 23.339], [5.45, 9.307, 22.233], [1.908, 9.211, 20.168], [5.449, 5.498, 23.765], [2.228, 3.944, 20.176], [5.722, 4.168, 20.093], [1.506, 1.294, 19.644], [7.202, -0.079, 21.941], [5.448, 2.685, 23.713], [8.95, 2.681, 23.721], [1.948, 9.31, 22.23], [1.946, 7.937, 23.702], [0.198, 7.898, 21.749], [7.2, 6.643, 23.338], [0.198, -0.076, 21.943], [8.949, 4.053, 22.246], [7.208, 2.644, 21.76], [5.445, 7.939, 23.708], [2.406, 3.178, 15.29], [3.7, 7.898, 21.75], [1.22, 4.95, 17.742], [4.341, 3.452, 16.241], [2.026, 6.84, 19.424], [5.595, 3.931, 14.891], [2.937, 5.162, 18.706], [8.681, 9.109, 15.426], [7.204, 7.893, 21.751], [3.698, 5.171, 21.953], [4.665, 6.583, 18.865], [3.702, -0.076, 21.945], [5.449, 4.059, 22.243], [1.951, 2.684, 23.713], [6.621, 0.13, 17.81], [-0.021, 8.972, 17.849], [3.598, 3.217, 18.173], [0.197, 6.645, 23.335], [0.174, 7.116, 16.03], [3.239, 2.157, 19.791], [8.948, 0.238, 23.759], [9.067, 9.188, 20.167], [7.201, 5.17, 21.952], [1.946, 4.057, 22.242], [3.701, 2.646, 21.756], [4.169, 1.381, 15.68], [5.43, 8.191, 12.446], [6.858, 6.15, 19.585], [10.086, 2.186, 15.927], [0.864, 9.635, 13.894], [0.619, 3.597, 12.041], [7.657, 4.675, 18.077], [5.794, 9.346, 15.451], [10.11, 2.532, 18.044], [10.106, 5.87, 12.769], [1.514, 8.953, 16.174], [4.794, 7.492, 16.517], [7.028, 8.09, 14.058], [1.537, 5.517, 15.61], [9.401, 2.584, 13.762], [9.19, -0.104, 13.766], [2.872, 7.422, 15.123], [8.179, 1.2, 19.61], [9.564, 6.547, 18.836], [7.458, 4.47, 15.798]]}, "notes_on_the_results": {"known_limit": "Where our DFT code holds a lanthanide's 4f shell in the core, it uses pslibrary's PAW files with an added f projector. That projector was set by agreement with VASP, so a repeat in VASP isn't wholly independent. "}, "run_times": ["melt and quench of 2 cells with the learned potential PET-MAD, 64 runs (164 atoms): 2,118 to 5,476 s each on 4 vCPUs (AMD EPYC, Intel Xeon).", "r²SCAN relaxation in VASP, 128 runs (164 atoms): 1,031 to 5,583 s each on 16 vCPUs (AMD EPYC, Intel Xeon).", "HSE06 single point in VASP, 4 runs (164 atoms): 1,487 to 2,239 s each on 16 vCPUs (AMD EPYC)."]}